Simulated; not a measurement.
{"formula": "AgZn6Ga", "space_group": "R-3", "property": "optical response and colour of a metal", "method": {"name": "r²SCAN", "program": "dft", "known_error": "In our tests on 21 metals, its reflectance near 633 nm missed the measured one by 4 percentage points in the median, but by 19 to 28 in copper, TiN and AuAl₂, and in an earlier test by 38 in VN."}, "notes": ["The spectrum is that of independent particles, without local fields or spin–orbit coupling. The free electrons' damping isn't calculated, but taken as 0.1 eV. The transitions between bands are smeared by 0.1 eV, and their lifetimes, which would smooth peaks and dips, are left out.", "A reflectance is a flat surface's at normal incidence, and the colour is that of its mirror reflection in daylight. They and ε are means over polarisations. The film is free-standing and has that mean ε, and the sunlight is AM1.5G. The sphere is far smaller than the wavelength, and a value for a range is a mean over photon energy.", "The lowest plasmon is taken as the first energy at which ε₁ rises through zero with an ε₂ under 2, or under 5 if that zero is sharp. The strongest peak of energy loss can lie far higher. Over 8 eV ε₁ often grazes zero, so the plasmon can be many eV wide, and another zero could have counted. Its energy hasn't been tested against measurement."], "values": {"unscreened_plasma_energy_of_free_electrons_eV": 6.95, "least_unscreened_plasma_energy_over_polarisations_eV": 6.79, "polarisation_of_plasmon_and_onset": "none, as they are those of the mean ε", "lowest_plasmon_eV": 12.11, "interband_onset_eV": null, "reflectance_percent": {"450 nm": 82, "550 nm": 81, "633 nm": 80, "650 nm": 80}, "permittivity_at_633_nm": {"ε1": -35, "ε2": 40}, "interband_ε2": {"0.5 eV": 100, "0.75 eV": 79, "1 eV": 71, "1.25 eV": 64, "1.5 eV": 57, "2 eV": 37, "3 eV": 10, "5 eV": 2.2}, "plasmonic_quality_−ε1/ε2_at_633_nm": 0.87, "colour_CIELAB": {"L*": 92, "a*": -1, "b*": -1, "C*": 1}, "sunlight_absorbed_by_an_opaque_piece_percent": 20, "daylight_through_a_10_nm_film_percent": 9, "width_of_hyperbolic_range_eV": 0.0, "absorption_of_a_small_sphere_in_water_um2_per_um3": {"400 to 700 nm": 5.5, "700 to 1350 nm": 2.0}, "mean_interband_ε2_from_800_to_2500_nm": 73}, "structure": {"cell": {"a": 7.337, "c": 7.805}, "sites": [["Ag", "3a", 0, 0, 0], ["Zn", "18f", 0.0023, 0.29, 0.2465], ["Ga", "3b", 0, 0, 0.5]], "relaxed_in": "r²SCAN", "starting_structure": "a calculated one from the Alexandria database"}, "ground_state": {"method": "r²SCAN", "program": "dft", "energy_above_hull_meV_per_atom": 55, "magnetic_order": "none"}, "notes_on_the_results": {"notes": ["The free electrons' plasma energy is 6.95 eV (6.8 across c and 7.2 along c). With the transitions between bands, the lowest plasmon lies at 12.11 eV, where the mean ε₁ rises through zero and ε₂, with the free electrons' part, is 0.90.", "The mean ε₂ of the transitions between bands is already over 1 at 0.3 eV, the lowest energy that is looked at, so no onset is given. A clear window, in which it stays under 1 just above the plasmon, is looked for only where the plasmon lies under 5 eV.", "The absorption of a small sphere of it in water has no strong, clear peak between 0.5 and 5 eV, but rises to 93 μm² per μm³ by 5 eV. The sphere's plasmon needs ε₁ near −3.5 and a small ε₂.", "The remaining notes are on the crystal's structure and ground state.", "The crystal's relaxation began in space group P-1 with 8 atoms in the primitive cell, and ended within 0.03 Å of the higher symmetry of space group R-3."]}, "run_times": {"this_property": ["r²SCAN single point with independent-particle optics (8 atoms, 588 k-points, 294-point k-mesh for the optics, 92 bands, k·p interpolation between the k-points): 47 s on 16 vCPUs (AMD EPYC)."]}}